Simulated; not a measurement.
{"formula": "Ru4ZnAl5", "space_group": "P4/mmm", "property": "Mössbauer parameters", "of": {"nucleus": "99Ru"}, "method": {"name": "r²SCAN", "program": "dft", "known_error": "In our tests its isomer shifts missed 11 measured ones by 0.06 mm/s on average, of a range of 1.9."}, "notes": ["The parameters are for atoms at rest. Velocities are for the γ ray of 89.4 keV. The coupling is eQVzz, for the excited level's tabulated quadrupole moment Q of +231 mb (Stone, IAEA, INDC(NDS)-0833, 2021). A site's number counts its element's sites in the structure's order.", "The isomer shift is against Ru metal, from the density at the nucleus by a straight line that is fitted to the measured shifts of 11 sites. Four of those are complex ions, which we calculated in salts of our own choice. We haven't compared this nucleus's calculated couplings with measured ones."], "structure": {"cell": {"a": 3.053, "c": 14.488}, "sites": [["Ru", "2g", 0, 0, 0.193], ["Ru", "2g", 0, 0, 0.3984], ["Zn", "1a", 0, 0, 0], ["Al", "1d", 0.5, 0.5, 0.5], ["Al", "2h", 0.5, 0.5, 0.1079], ["Al", "2h", 0.5, 0.5, 0.3]], "relaxed_in": "r²SCAN", "starting_structure": "a calculated one from the Alexandria database"}, "values": {"sites": {"Ru1": {"isomer_shift_mm_per_s": -0.41, "quadrupole_coupling_mm_per_s": 0.24, "Vzz_1e21_V_per_m2": 3.07, "asymmetry": 0, "Vzz_axis": "along c"}, "Ru2": {"isomer_shift_mm_per_s": -0.42, "quadrupole_coupling_mm_per_s": -0.15, "Vzz_1e21_V_per_m2": -1.93, "asymmetry": 0, "Vzz_axis": "along c"}}, "mean_isomer_shift_mm_per_s": -0.42}, "ground_state": {"method": "r²SCAN", "program": "dft", "energy_above_hull_meV_per_atom": 72, "magnetic_order": "none"}, "notes_on_the_results": {"notes": ["At Ru2, a coarser mesh of k-points changes the quadrupole coupling by 0.01 mm/s.", "By Löwdin's projections, Ru1's d orbitals hold 7.70 electrons, and dxy + dx²−y² − (dxz + dyz)/2 − dz² is −0.02, with z along the axis of Vzz; Ru2's d orbitals hold 7.62 electrons, and dxy + dx²−y² − (dxz + dyz)/2 − dz² is −0.01, with z along the axis of Vzz. These counts move charge from anions to cations, so they compare only between sites with like neighbours, and to about 0.03 electron. A positive imbalance makes Vzz more positive, but uneven p orbitals, which aren't counted, often outweigh it."]}, "run_times": {"this_property": ["r²SCAN single point with electric field gradients (10 atoms, 2,888 k-points): 13 s on 16 vCPUs (AMD EPYC).", "r²SCAN single point with electric field gradients (10 atoms, 1,350 k-points): 25 s on 4 vCPUs (AMD EPYC).", "r²SCAN single point (10 atoms, 676 k-points): 18 s on 4 vCPUs (AMD EPYC).", "Together these used 6.3 vCPU-minutes."]}}